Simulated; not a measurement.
{"formula": "La4Ga2Si5", "space_group": "P2/m", "property": "optical response and colour of a metal", "method": {"name": "r²SCAN", "program": "dft", "known_error": "In our tests on 21 metals, its reflectance near 633 nm missed the measured one by 4 percentage points in the median, but by 19 to 28 in copper, TiN and AuAl₂, and in an earlier test by 38 in VN."}, "notes": ["The spectrum is that of independent particles, without local fields or spin–orbit coupling. The free electrons' damping isn't calculated, but taken as 0.1 eV. The transitions between bands are smeared by 0.1 eV, and their lifetimes, which would smooth peaks and dips, are left out.", "A reflectance is a flat surface's at normal incidence, and the colour is that of its mirror reflection in daylight. They and ε are means over polarisations. The film is free-standing and has that mean ε, and the sunlight is AM1.5G. The sphere is far smaller than the wavelength, and a value for a range is a mean over photon energy. The dip is the lowest clear local minimum from 390 to 750 nm, and its place is only rough.", "r²SCAN misplaces the f levels of La, so the transitions from or to them are unreliable.", "The lowest plasmon is taken as the first energy at which ε₁ rises through zero with an ε₂ under 2, or under 5 if that zero is sharp. The strongest peak of energy loss can lie far higher. Over 8 eV ε₁ often grazes zero, so the plasmon can be many eV wide, and another zero could have counted. Its energy hasn't been tested against measurement."], "structure": {"cell": {"a": 7.086, "b": 4.51, "c": 8.089, "beta": 87.83}, "sites": [["La", "2m", 0.2413, 0, 0.6311], ["La", "2m", 0.2621, 0, 0.1307], ["Ga", "2n", 0.4139, 0.5, 0.3731], ["Si", "1b", 0, 0.5, 0], ["Si", "2n", 0.0699, 0.5, 0.3618], ["Si", "2n", 0.396, 0.5, 0.8864]], "relaxed_in": "r²SCAN", "starting_structure": "a guess, made by putting other elements into a known structure and scaling its cell"}, "values": {"unscreened_plasma_energy_of_free_electrons_eV": 2.73, "least_unscreened_plasma_energy_over_polarisations_eV": 2.45, "polarisation_of_plasmon_and_onset": "in the direction in which the crystal conducts best", "lowest_plasmon_eV": 13.5, "interband_onset_eV": null, "reflectance_percent": {"450 nm": 48, "550 nm": 49, "633 nm": 53, "650 nm": 54}, "permittivity_at_633_nm": {"ε1": -1.0, "ε2": 20}, "dip_in_reflectance": {"wavelength_nm": 390, "reflectance_percent": 46}, "interband_ε2": {"0.5 eV": 45, "0.75 eV": 34, "1 eV": 29, "1.25 eV": 31, "1.5 eV": 30, "2 eV": 19, "3 eV": 13, "5 eV": 8.6}, "plasmonic_quality_−ε1/ε2_at_633_nm": 0.05, "colour_CIELAB": {"L*": 76, "a*": 2, "b*": 3, "C*": 3}, "sunlight_absorbed_by_an_opaque_piece_percent": 46, "daylight_through_a_10_nm_film_percent": 26, "width_of_hyperbolic_range_eV": 0.0, "absorption_of_a_small_sphere_in_water_um2_per_um3": {"400 to 700 nm": 15, "700 to 1350 nm": 4.8}, "mean_interband_ε2_from_800_to_2500_nm": 32}, "ground_state": {"method": "r²SCAN", "program": "dft", "energy_above_hull_meV_per_atom": 87, "magnetic_order": "none"}, "notes_on_the_results": {"notes": ["The free electrons' plasma energy is 2.73 eV (3.2 nearly perpendicular to the ab plane, 2.5 along b and 2.4 at 9° from a). The plasmon is given for light polarised in the direction in which the crystal conducts best. That polarisation's ε₁ first rises through zero at 0.78 eV, but with an ε₂ of 42 that is too damped to count as a plasmon. The lowest zero that is sharp, or has little loss, is the plasmon at 13.50 eV.", "For light polarised in the direction in which the crystal conducts best, the ε₂ of the transitions between bands is already over 1 at 0.3 eV, the lowest energy that is looked at, so no onset is given. A clear window, in which it stays under 1 just above the plasmon, is looked for only where the plasmon lies under 5 eV.", "At 633 nm, by axis, ε is −2.2 + 22i along c, −1.7 + 26i along a and 0.83 + 12i along b. Depending on the polarisation, the reflectance runs from 45 to 60%, a contrast of 15 points.", "The absorption of a small sphere of it in water has no strong, clear peak between 0.5 and 5 eV, but rises to 60 μm² per μm³ by 5 eV. The sphere's plasmon needs ε₁ near −3.5 and a small ε₂.", "From 1.87 eV to 5.50 eV, ε₁ is negative for one polarisation and positive for another, and that is the widest of several such stretches. But to count as hyperbolic it has to be larger in size than ε₂ in both, and no such range is 0.05 eV wide. Within that stretch it comes nearest at 3.60 eV, where ε is −5.3 + 13i nearly perpendicular to the ab plane and 5.3 + 14i along b."]}, "run_times": {"this_property": ["r²SCAN single point with independent-particle optics (11 atoms, 224 k-points, 112-point k-mesh for the optics, 167 bands, k·p interpolation between the k-points): 43 s on 16 vCPUs (AMD EPYC)."]}}